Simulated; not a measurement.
{"title": "Hydrogen abstraction by a radical, on α-cristobalite SiO₂(101) with 4.9 single silanols per nm²: first Hf(NEtMe)₄ binds at O–H and loses NEtMe as HNEtMe; and in this step the radical NH₂ takes a hydrogen from the grafted group's NEtMe", "sort": "hydrogen abstraction by a radical", "process": "Steps of this sort occur in a plasma's half-cycle of atomic layer deposition. These molecules and this surface are one of many combinations that were calculated for comparison, and need not be a working process.", "equation": "O–Hf(NEtMe)₃* + NH₂ → O–Hf(NEtMe)₂(NMeCHMe)* + NH₃", "notation": "A star marks what is bound to the surface. The atoms before a grafted atom count the surface's hydrogens that its ligands have taken, and it may be bonded to more. NEtMe is ethylmethylamido.", "surface": "α-cristobalite SiO₂(101) with 4.9 single silanols per nm², carrying the product of O–H* + Hf(NEtMe)₄ → O–Hf(NEtMe)₃* + HNEtMe. Its Hf atom is bonded to one O and one OH of the face's own", "molecules": ["Hf(NEtMe)₄, tetrakis(ethylmethylamido)hafnium (TEMAH)", "NH₂, amino radical"], "series": [{"series": "on α-cristobalite SiO₂(101) with 4.9 single silanols per nm²: first M(NEtMe)₄ binds at O–H and loses NEtMe as HNEtMe; and in this step the radical NH₂ takes a hydrogen from the grafted group's NEtMe", "what_changes": "the central atom M", "here": "Hf"}, {"series": "on α-cristobalite SiO₂(101) with 4.9 single silanols per nm²: first HfL₄ binds at O–H and loses L as HL; and in this step the radical NH₂ takes a hydrogen from the grafted group's L", "what_changes": "the ligand L", "here": "NEtMe"}, {"series": "on α-cristobalite SiO₂(101) with 4.9 single silanols per nm²: first Hf(NEtMe)₄ binds at O–H and loses NEtMe as HNEtMe; and in this step the radical R takes a hydrogen from the grafted group's NEtMe", "what_changes": "the radical R", "here": "NH₂"}], "method": {"slab": "The slab was cut from the bulk crystal, with two sheets of tetrahedra. Its lowest layers are held at the bulk's places, and their cut bonds are capped with H. Its top was annealed with the learned potential PET-MAD-S 1.6, and r²SCAN+rVV10 then chose among several forms. The cell has r²SCAN+rVV10's own lattice constants. For this record DFT relaxed all but the 40 held atoms of the slab's 148 (HfSi₃₂C₉H₃₉N₃O₆₄), in a periodic cell of 12.86 by 12.86 Å at 99° (1.63 nm²) that is 27.5 Å high.", "dft": "Plane-wave PAW DFT in our DFT code, with a cutoff of 540 eV (around which the plane waves fade out), the Γ point alone, Gaussian smearing of 0.01 eV and a dipole correction. Each gas is one molecule in a box, at the same cutoff. Structures were converged on r²SCAN+rVV10's own forces, to 0.03 eV/Å unless a doubt says otherwise, by our optimiser, in which a learned potential only chooses the next point. Each energy is then a single point with a search for lower electronic states, magnetic ones included. The values in HSE06-D3(BJ), rev-vdW-DF2, RPBE and ωB97M-V are such single points on r²SCAN+rVV10's structures, and not those methods' own minima or saddles. RPBE has no dispersion term, so can put a state that dispersion binds, as it does a large adsorbed molecule, far too high.", "search": "The radical was set down by rule at the 2 most open sites, and the path was sought in DFT from there, with no wider search. Another path, or another reaction altogether, may exist.", "zero_point_terms": "They are harmonic, from the vibrations of 11 atoms at and around the reacting bonds, with all the others held. Each is for r²SCAN+rVV10's own states, and needn't suit a method whose value is between others.", "warnings": "The optimiser's points go through the program's interface for dynamics, which can warn of a trajectory's energy whenever the search jumps to an unrelated structure. A real change of electronic state at a given structure shows against its single point, and is then listed as a doubt."}, "known_errors": ["This sort of step hasn't been checked against measurements. Where 17 of our saddles' energies from the gas were set against experiments, mostly for small molecules on silicon and metals, r²SCAN+rVV10 was off by 0.38 eV on average (70% of their mean size), and too low in 16. On the same structures the error was 0.30 eV (55%) in rev-vdW-DF2, 0.28 eV (51%) in RPBE.", "On our structures, mostly of non-metals, VASP's single points repeated 133 of r²SCAN+rVV10's barriers to 0.008 eV on average (1% of their mean size), and 159 reaction energies to 0.012 eV (1%). A finer k-mesh moved such values by under 0.01 eV on average (under 1%), and by 0.17 eV at most.", "Energies are electronic ones, extrapolated to no smearing, with no zero-point, thermal or entropy terms and no spin–orbit coupling. They hold for this slab and coverage, and the slab's size wasn't varied for this case."], "reacting_bonds": {"site_and_mechanism": "from a CH₂ bonded to one C and one N", "bonds_to_form": ["N149–H145"], "bonds_to_break": ["C138–H145"]}, "outcome": "No barrier was found along this path. DFT followed it downhill to the reacted state. It starts 0.12 eV below the reactants apart, with the gas's nearest atom 1.9 Å from one of the surface's. That took a rough scan of the bonds' lengths out of a shallow minimum, which rose by no more than 0.01 eV. The path's largest rise is from the path's end to the products apart.", "values": [{"quantity": "barrier from the path's start to its end", "definition": "No saddle was found, in r²SCAN+rVV10. The other methods didn't test that.", "eV": {"r²SCAN+rVV10": 0.0}}, {"quantity": "largest rise", "definition": "Each method's own largest rise from one state to a later one, between the reactants and the products, among the states that it calculated. In r²SCAN+rVV10 it's from the path's end to the products apart.", "eV": {"r²SCAN+rVV10": 0.14, "HSE06-D3(BJ)": 0.14, "rev-vdW-DF2": 0.12, "RPBE": 0.0, "ωB97M-V": 0.13}, "agreement": "The slab's 4 methods with dispersion span 0.02 eV, or 14% of r²SCAN+rVV10's value.", "zero_point_term_to_add_eV": {"r²SCAN+rVV10": -0.05}}, {"quantity": "adsorption energy", "definition": "The energy of the path's start less that of the reactants apart. It's negative where the gas binds, before it reacts. That state is only where the aimed path led, and no other place was searched.", "eV": {"r²SCAN+rVV10": -0.12, "HSE06-D3(BJ)": -0.07, "rev-vdW-DF2": -0.22, "RPBE": -0.04, "ωB97M-V": 0.01}, "agreement": "The slab's 4 methods with dispersion lie on both sides of zero, and span 0.23 eV, or 192% of r²SCAN+rVV10's value. RPBE, without dispersion, has the same sign as r²SCAN+rVV10.", "zero_point_term_to_add_eV": {"r²SCAN+rVV10": 0.04}}, {"quantity": "reaction energy", "definition": "The energy of the products apart less that of the reactants apart. It's negative where the step releases energy. The surface after was relaxed from this path's end, and may not be in its lowest form.", "eV": {"r²SCAN+rVV10": -0.89, "HSE06-D3(BJ)": -0.89, "rev-vdW-DF2": -1.02, "RPBE": -1.0, "ωB97M-V": -0.83}, "agreement": "The slab's 4 methods with dispersion agree on the sign, and span 0.19 eV, or 21% of r²SCAN+rVV10's value. RPBE, without dispersion, has the same sign as r²SCAN+rVV10.", "zero_point_term_to_add_eV": {"r²SCAN+rVV10": 0.04}}, {"quantity": "reaction energy before anything leaves", "definition": "The energy of the path's end less that of the reactants apart.", "eV": {"r²SCAN+rVV10": -1.04, "HSE06-D3(BJ)": -1.03, "rev-vdW-DF2": -1.14, "RPBE": -0.97, "ωB97M-V": -0.96}, "agreement": "The slab's 4 methods with dispersion agree on the sign, and span 0.18 eV, or 17% of r²SCAN+rVV10's value. RPBE, without dispersion, has the same sign as r²SCAN+rVV10.", "zero_point_term_to_add_eV": {"r²SCAN+rVV10": 0.08}}, {"quantity": "desorption energy of what leaves", "definition": "The energy of the products apart less that of the path's end. It includes the surface's relaxation afterwards, and no barrier to it was searched for.", "eV": {"r²SCAN+rVV10": 0.14, "HSE06-D3(BJ)": 0.14, "rev-vdW-DF2": 0.12, "RPBE": -0.03, "ωB97M-V": 0.13}, "agreement": "The slab's 4 methods with dispersion agree on the sign, and span 0.02 eV, or 14% of r²SCAN+rVV10's value.", "zero_point_term_to_add_eV": {"r²SCAN+rVV10": -0.05}}], "notes": ["A separate search over sites and conformers found no product of this equation alone that lies more than 0.05 eV below this path's."], "states": {"about": "All of these are r²SCAN+rVV10's, unless a key names another method. An atom's number is its place in the cell, and a bonded neighbour is any atom within about 1.3 times the sum of the covalent radii, which at a saddle can be a mere contact. Energies count from the surface before the step, with any arriving gas far away. Stiff vibrations are the harmonic ones above 1300 cm⁻¹, of the atoms around the reacting bonds alone. Atoms' moments are Hirshfeld's. A slab's gap and edges are those of the whole thin slab at its k-points, surface states and underside included, so they aren't the material's own. Where a molecule has no bound empty level, its LUMO is a state of its box. The dipole is the whole cell's, and is positive where its positive end is on top.", "in_order": [{"state": "the surface before the step", "is": "a minimum", "lengths_Å": {"C138–H145": 1.1}, "bonded_neighbours_Å": {"C138": "H144 1.10, H145 1.10, N139 1.45, C137 1.52", "H145": "C138 1.10"}, "bader_charges_e": {"C138": 0.42, "H145": -0.03}, "gap_eV": {"r²SCAN+rVV10": 3.57, "HSE06-D3(BJ)": 4.36}, "band_edges_from_the_vacuum_eV": {"r²SCAN+rVV10": {"highest_filled": -4.76, "lowest_empty": -1.2}, "HSE06-D3(BJ)": {"highest_filled": -5.38, "lowest_empty": -1.02}}, "dipole_e_Å": 0.29}, {"state": "the arriving gas", "is": "a molecule of NH₂", "stiff_vibrations_per_cm": [1533, 3361, 3453], "bonded_neighbours_Å": {"N149": "H150 1.03, H151 1.03"}, "bader_charges_e": {"N149": -0.67}, "moments_muB": {"molecule": 1.0, "N149": 0.9}, "homo_lumo_gap_eV": {"r²SCAN+rVV10": 3.94, "HSE06-D3(BJ)": 5.17}}, {"state": "the path's start", "is": "a minimum", "energy_eV": -0.12, "lengths_Å": {"N149–H145": 1.88, "C138–H145": 1.13}, "bonded_neighbours_Å": {"C138": "H144 1.10, H145 1.13, N139 1.44, C137 1.52", "H145": "C138 1.13", "N149": "H151 1.03, H150 1.03"}, "bader_charges_e": {"C138": 0.39, "H145": 0.06, "N149": -0.75, "sum over the atoms from the gas": -0.1}, "moments_muB": {"cell": 1.0, "N149": 0.75}, "gap_eV": {"r²SCAN+rVV10": 1.55, "HSE06-D3(BJ)": 2.4}, "dipole_e_Å": 0.2}, {"state": "the path's end", "is": "a minimum", "energy_eV": -1.04, "lengths_Å": {"N149–H145": 1.02, "C138–H145": 2.39}, "bonded_neighbours_Å": {"C138": "H144 1.09, N139 1.37, C137 1.49", "H145": "N149 1.02", "N149": "H151 1.01, H150 1.01, H145 1.02"}, "bader_charges_e": {"C138": 0.4, "H145": 0.36, "N149": -1.07}, "moments_muB": {"cell": 1.0, "C138": 0.49, "Hf112": 0.12, "N139": 0.12}, "gap_eV": {"r²SCAN+rVV10": 1.68, "HSE06-D3(BJ)": 2.35}, "dipole_e_Å": 0.25}, {"state": "the surface after the step", "is": "a minimum", "stiff_vibrations_per_cm": [1382, 1415, 1463, 1479, 2945, 2994, 3101, 3131], "bonded_neighbours_Å": {"C138": "H144 1.09, N139 1.37, C137 1.48"}, "bader_charges_e": {"C138": 0.42}, "moments_muB": {"cell": 1.0, "C138": 0.51, "Hf112": 0.14, "N139": 0.11}, "gap_eV": {"r²SCAN+rVV10": 1.71, "HSE06-D3(BJ)": 2.35}, "band_edges_from_the_vacuum_eV": {"r²SCAN+rVV10": {"highest_filled": -3.04, "lowest_empty": -1.32}, "HSE06-D3(BJ)": {"highest_filled": -3.43, "lowest_empty": -1.09}}, "dipole_e_Å": 0.25}, {"state": "the leaving gas", "is": "a molecule of NH₃", "lengths_Å": {"N149–H145": 1.01}, "stiff_vibrations_per_cm": [1669, 1671, 3474, 3593, 3593], "bonded_neighbours_Å": {"H145": "N149 1.01", "N149": "H151 1.01, H150 1.01, H145 1.01"}, "bader_charges_e": {"H145": 0.35, "N149": -1.05}, "homo_lumo_gap_eV": {"r²SCAN+rVV10": 6.23, "HSE06-D3(BJ)": 6.76}}]}, "structures": {"about": "Positions in Å of the reacting groups and the atoms that hold them, with the vacuum along +z. The slab is periodic in its plane, so two bonded atoms may be printed a cell apart. The minima and saddles are r²SCAN+rVV10's.", "the path's start": "C137 2.30 8.51 15.78; C138 3.33 9.04 16.75; N139 3.56 10.46 16.60; H144 4.28 8.49 16.64; H145 2.98 8.82 17.80; N149 2.57 8.36 19.57; H150 3.56 8.21 19.82; H151 2.41 9.33 19.89", "the path's end": "C137 2.31 8.47 15.87; C138 3.35 9.11 16.72; N139 3.53 10.47 16.63; H144 4.15 8.52 17.14; H145 1.99 8.63 18.63; N149 1.39 8.29 19.38; H150 1.99 7.74 19.98; H151 1.11 9.10 19.92"}, "run_times": ["search for the lowest product with the learned potential PET-MAD and D3(BJ), 2 runs (151 to 161 atoms): 615 to 1,077 s each on 16 vCPUs (AMD EPYC, Intel Xeon).", "first guesses at the step's saddles with the learned potential PET-MAD and D3(BJ) (161 atoms): 890 s on 16 vCPUs (AMD EPYC).", "relaxations with a learned potential, and not DFT (148 atoms): 71 s on one shared H100.", "checks of the proposed structures with the learned potential PET-MAD and D3(BJ) (161 atoms): 67 s on 8 vCPUs (Intel Xeon).", "r²SCAN+rVV10 relaxation in our DFT code, with the learned potential PET-MAD choosing the steps, 11 runs (112 to 148 atoms): 32 to 982 s each on 16 vCPUs (AMD EPYC, Intel Xeon).", "r²SCAN+rVV10 single point in our DFT code, with a search for lower electronic states, 13 runs (112 to 151 atoms): 43 to 203 s each on 16 vCPUs (AMD EPYC).", "r²SCAN+rVV10 relaxation of a molecule in our DFT code, with the learned potential PET-MAD choosing the steps (49 atoms): 60 s on 16 vCPUs (AMD EPYC).", "r²SCAN+rVV10 single point of a molecule in our DFT code, with a search for lower electronic states (49 atoms): 68 s on 16 vCPUs (AMD EPYC).", "r²SCAN+rVV10 relaxation of a molecule in our DFT code, with the learned potential PET-MAD choosing the steps, 2 runs (3 to 4 atoms): 34 to 37 s each on 8 vCPUs (AMD EPYC).", "r²SCAN+rVV10 single point of a molecule in our DFT code, with a search for lower electronic states, 2 runs (3 to 4 atoms): 21 to 27 s each on 8 vCPUs (AMD EPYC).", "r²SCAN+rVV10 search for saddles and their ends in our DFT code, with the learned potential PET-MAD choosing the steps (151 atoms): 6,136 s on 16 vCPUs (AMD EPYC).", "rev-vdW-DF2 single point of a molecule in our DFT code, with a search for lower electronic states, 2 runs (3 to 4 atoms): 17 to 21 s each on 8 vCPUs (AMD EPYC).", "RPBE single point of a molecule in our DFT code, with a search for lower electronic states, 2 runs (3 to 4 atoms): 10 to 17 s each on 8 vCPUs (AMD EPYC).", "HSE06-D3(BJ) single point of a molecule in our DFT code, with a search for lower electronic states, 2 runs (3 to 4 atoms): 19 to 21 s each on 8 vCPUs (AMD EPYC).", "ωB97M-V single point of a molecule in our DFT code, with a search for lower electronic states, 2 runs (3 to 4 atoms): 35 to 62 s each on 8 vCPUs (AMD EPYC).", "rev-vdW-DF2 single point in our DFT code, with a search for lower electronic states (148 atoms): 75 s on 16 vCPUs (AMD EPYC).", "RPBE single point in our DFT code, with a search for lower electronic states (148 atoms): 64 s on 16 vCPUs (Intel Xeon).", "HSE06-D3(BJ) single point in our DFT code, with a search for lower electronic states (148 atoms): 20 s on one H200.", "ωB97M-V single point in our DFT code, with a search for lower electronic states (148 atoms): 35 s on one H200.", "rev-vdW-DF2 single points on 3 structures in our DFT code, with a search for lower electronic states (151 atoms): 277 s on 16 vCPUs (AMD EPYC).", "RPBE single points on 3 structures in our DFT code, with a search for lower electronic states (151 atoms): 230 s on 16 vCPUs (AMD EPYC).", "HSE06-D3(BJ) single points on 3 structures in our DFT code, with a search for lower electronic states (151 atoms): 39 s on one H200.", "ωB97M-V single points on 3 structures in our DFT code, with a search for lower electronic states (151 atoms): 132 s on one H200.", "r²SCAN+rVV10 force constants by finite differences in our DFT code, 4 runs (147 to 151 atoms): 671 to 1,803 s each on 16 vCPUs (AMD EPYC, Intel Xeon).", "r²SCAN+rVV10 force constants by finite differences in our DFT code, 2 runs (3 to 4 atoms): 85 to 91 s each on 8 vCPUs (AMD EPYC)."]}